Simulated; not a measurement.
{"formula": "Na2TcBr6", "space_group": "P2_1/c", "property": "orbital make-up of the electronic states", "method": {"name": "r²SCAN+rVV10, with Löwdin's projections of the states", "program": "our DFT code", "known_error": "In our tests on 61 crystals, our DFT code and VASP agreed within 0.05 eV on a centre and 1 point on a share nine times in ten, but another choice of orbitals often changes a share by 10 to 60% of itself, and typically moves a centre by 0.1 eV, or by 0.3 for an early metal's d and 0.7 for a metal's p."}, "notes": ["Our DFT code projects the states on free atoms' orbitals, made orthogonal by Löwdin's method, and our own script averages over energy, so counts and shares are approximate.", "A shell's centre is the mean energy of the middle 80% of its filled states, over all its element's atoms, and its marks are the means around their 10% and 90% points. Its count includes its share of the bonds, so a formally empty shell has one too.", "Energies are from the valence-band top, and states are counted down to −12 eV, or −17 for Br 4p. A shell may have gaps between its marks, so its centre is a mean and needn't be a level. Weight in a distant band can pull a mark far out, and the centre too.", "The shares of the highest filled and the lowest empty state are means over any states that are degenerate with them. Those within 0.3 eV can differ, since a flatter band nearby can outweigh that state.", "The rest of the states lies in shells that aren't named, such as most elements' outer s, or in no orbital, as between the atoms. Most metals' empty p shells aren't projected on, so their neighbours' counts and shares take in part of that weight.", "These states are calculated without spin–orbit coupling, which would split Br 4p.", "The remaining notes are on the crystal's structure and ground state.", "Without a U, the gap in r²SCAN+rVV10 of a compound with moments on an open d shell can be several times too narrow.", "r²SCAN+rVV10 can choose the wrong magnetic order, or give one to a crystal that really has none."], "structure": {"cell": {"a": 6.794, "b": 7.207, "c": 11.917, "beta": 123.25}, "sites": [["Na", "4e", 0.2979, 0.0951, 0.7599], ["Tc", "2a", 0, 0, 0], ["Br", "4e", 0.1189, 0.025, 0.2406], ["Br", "4e", 0.2303, 0.7023, 0.0547], ["Br", "4e", 0.3586, 0.1865, 0.057]], "relaxed_in": "r²SCAN+rVV10", "starting_structure": "a calculated one from the Alexandria database"}, "values": {"filled_shells": {"Tc 4d": {"electrons_per_atom": 5.3, "centre_eV": -2.66, "lower_mark_eV": -3.8, "upper_mark_eV": -0.2}, "Br 4p": {"electrons_per_atom": 5.4, "centre_eV": -1.72, "lower_mark_eV": -3.6, "upper_mark_eV": -0.4}}, "shares_within_0.3_eV_of_the_valence_band_top_percent": {"Br 4p": 74, "Tc 4d": 25, "the rest": 1}, "shares_within_0.3_eV_of_the_conduction_band_bottom_percent": {"Tc 4d": 78, "Br 4p": 19, "the rest": 3}, "shares_of_the_highest_filled_state_percent": {"Br 4p": 71, "Tc 4d": 29, "the rest": 1}, "shares_of_the_lowest_empty_state_percent": {"Tc 4d": 83, "Br 4p": 13, "the rest": 4}}, "ground_state": {"method": "r²SCAN+rVV10", "program": "our DFT code", "energy_above_hull_meV_per_atom": 0, "magnetic_order": "antiferromagnetic"}, "run_times": {"this_property": ["Our DFT code, r²SCAN+rVV10 single point with density of states (18 atoms, 48 k-points, 384-point k-mesh for the density of states, spin-polarised): 3.1 min on 16 vCPUs (Intel Xeon)."]}}